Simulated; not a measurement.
{"formula": "HfZrCoSi2", "space_group": "C2/m", "property": "altermagnetism and spin splitting", "method": {"name": "r²SCAN", "program": "dft", "known_error": "Its classing of a given order agreed with a second analysis for all 137 antiferromagnets in our tests, so it is as sure as the calculated order and structure."}, "notes": ["The values leave out spin–orbit coupling.", "The remaining notes are on the crystal's structure and ground state.", "r²SCAN can give a metal moments that are too large, or that the real one lacks, and can choose the wrong order."], "values": {"is_altermagnet": false, "largest_spin_moment_within_a_sphere_μB": 0.85}, "structure": {"cell": {"a": 9.787, "b": 3.893, "c": 9.379, "beta": 118.4}, "sites": [["Hf", "4i", 0.0004, 0, 0.1734], ["Zr", "4i", 0.1872, 0, 0.6005], ["Co", "4i", 0.2744, 0, 0.1258], ["Si", "4i", 0.3563, 0, 0.9304], ["Si", "4i", 0.488, 0, 0.6247]], "relaxed_in": "r²SCAN", "starting_structure": "a calculated one from the Open Quantum Materials Database"}, "ground_state": {"method": "r²SCAN", "program": "dft", "energy_above_hull_meV_per_atom": 0, "magnetic_order": "antiferromagnetic"}, "notes_on_the_results": {"notes": ["In the calculated order, spins are parallel out to 3.89 Å, and opposed in all of the Co–Co pairs at 4.73 Å and in all at 5.27 Å. The real crystal's pattern can be another.", "It isn't an altermagnet, since a translation takes one spin's atoms to the other's, which makes the two spins' bands the same at every k-point. None of the orders that were searched is one."]}}